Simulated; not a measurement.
{"formula": "KOsCl6", "space_group": "C2/c", "property": "refractive index and optical absorption", "method": {"name": "r²SCAN+rVV10 by independent particles, moved to HSE06's gap, without excitons, local fields, phonons or spin–orbit coupling", "program": "dft", "known_error": "We have no test on magnets, and in our tests on 54 other crystals with direct gaps over 1.2 eV, it missed the refractive index measured below the gap by 3% on average."}, "notes": ["In a magnet one shift for all transitions is crude, and those within an ion's own shell, which colour many such crystals, are missing. If p, d or f levels of Os form a band edge, spin–orbit coupling mixes them, which can brighten a weak or forbidden transition, though not one that parity forbids.", "Spin–orbit coupling, which is left out, may change the gap and this spectrum.", "The onsets share the error of HSE06's gap. In our one test on a magnet of a 4d or 5d metal HSE06's gap was about 2 eV wider than the measured one, and in 44 magnetic insulators of 3d metals it missed by 0.7 eV on average.", "The remaining notes are on the crystal's structure and ground state.", "Without a U, the gap in r²SCAN+rVV10 of a compound with moments on an open d shell can be several times too narrow.", "With spin–orbit coupling a gap in r²SCAN+rVV10 is usually too narrow, so it needn't be nearer the real one than the gap without.", "The magnetic orders were compared without spin–orbit coupling, which is strong on Os, and can change which is lowest.", "r²SCAN+rVV10 can choose the wrong magnetic order, or give one to a crystal that really has none."], "caution": "The crystal's structure or ground state is in some doubt; see the notes after the results.", "values": {"refractive_index_at_long_wavelengths": 2.08, "electronic_permittivity": 4.34, "refractive_index_at_589_nm": 2.38, "refractive_index_at_589_nm_by_polarisation": {"at 6° from c": 2.26, "along b": 2.38, "nearly perpendicular to the bc plane": 2.49}, "birefringence_at_long_wavelengths": 0.087, "birefringence_at_589_nm": 0.233, "abbe_number": null, "onset_of_direct_absorption_at_1_per_μm_eV": 2.31, "onset_above_band_gap_eV": 0.1, "onset_of_direct_absorption_at_10_per_μm_eV": 2.46, "direct_absorption_at_589_nm_per_μm": 0, "efficiency_of_an_ideal_solar_cell_0.5_μm_thick_by_direct_absorption_percent": 16.0}, "structure": {"cell": {"a": 9.671, "b": 8.374, "c": 10.647, "beta": 94.34}, "sites": [["K", "4e", 0, 0.5119, 0.25], ["Os", "4c", 0.25, 0.25, 0], ["Cl", "8f", 0.0286, 0.1813, 0.9262], ["Cl", "8f", 0.1875, 0.5164, 0.0091], ["Cl", "8f", 0.1931, 0.2097, 0.2053]], "relaxed_in": "r²SCAN+rVV10", "starting_structure": "a calculated one from the Alexandria database"}, "ground_state": {"method": "r²SCAN+rVV10", "program": "dft", "energy_above_hull_meV_per_atom": 11, "magnetic_order": "antiferromagnetic"}, "notes_on_the_results": {"notes": ["Every transition is moved up by 1.02 eV, which makes the least direct gap 2.22 eV, as in HSE06. That is also its band gap, to within 0.02 eV.", "The transition across r²SCAN+rVV10's least direct gap is weak: its Kane energy 2|p|²/m is 0.02 eV, as a mean over polarisations. No transition at that point up to 3.0 eV higher has a mean Kane energy of 1 eV.", "The polarisations' onsets lie close together: their spread, from where one reaches 1 per μm to where all do, is 0.08 eV.", "Up to 9 eV, the mean ε₂, smoothed by 0.1 eV, has peaks of 3.0 at 2.6 eV, 5.4 at 3.5 eV, 3.5 at 6.1 eV and 4.7 at 7.8 eV.", "The mean index doesn't rise from 656 nm to 486, where it is 2.28 and 2.27, so it has no Abbe number.", "Sunlight (AM1.5G) offers 10.4 mA/cm² above the band gap of 2.21 eV, of which a film 500 nm thick on a mirror, with no reflection at its front, absorbs 9.1. With only the radiative loss of a perfect absorber with that gap, a film's efficiency would be 16.0%.", "The remaining notes are on the crystal's structure and ground state.", "The crystal lies 11 meV per atom above another structure of this formula, one from our own calculations in space group C2/c too but with its atoms arranged differently.", "The ground state's band edges weren't searched for again with spin–orbit coupling, so its gap with that may be too wide."]}, "run_times": {"this_property": ["HSE06 single point with band energies (32 atoms, 12 k-points, bands at 7 k-points, spin-polarised): 83 s on 32 vCPUs (Intel Xeon).", "r²SCAN+rVV10 single point with independent-particle optics (32 atoms, 48 k-points, 24-point k-mesh for the optics, 308 bands, k·p interpolation between the k-points, spin-polarised): 4.1 min on 16 vCPUs (Intel Xeon).", "r²SCAN+rVV10 single point with independent-particle optics (32 atoms, 48 k-points, 1 k-point for the optics, 69 empty bands, spin-polarised): 32 s on 16 vCPUs (AMD EPYC).", "Together these used 2.0 vCPU-hours."]}}